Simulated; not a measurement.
{"title": "Infrared bands before and after a step. Surface group's replacement, on hydroxylated monoclinic HfO₂(-111), with 2.3 terminal OH and 2.3 bridging OH per nm²: CF₃COOH replaces a surface OH with O₂CCF₃, releasing H₂O", "sort": "surface group's replacement", "process": "Steps of this sort occur in a surface's treatment before or during atomic layer deposition. These molecules and this surface are one of many combinations that were calculated for comparison, and need not be a working process.", "equation": "OH* + CF₃COOH → O₂CCF₃* + H₂O", "notation": "A star marks what is bound to the surface.", "surface": "hydroxylated monoclinic HfO₂(-111), with 2.3 terminal OH and 2.3 bridging OH per nm²", "molecules": ["CF₃COOH, trifluoroacetic acid", "H₂O, water"], "series": [{"series": "on several surfaces: CF₃COOH replaces a surface OH with O₂CCF₃, releasing H₂O", "what_changes": "the surface", "here": "hydroxylated monoclinic HfO₂(-111), with 2.3 terminal OH and 2.3 bridging OH per nm²"}, {"series": "on hydroxylated monoclinic HfO₂(-111), with 2.3 terminal OH and 2.3 bridging OH per nm²: HY replaces a surface OH with Y, releasing H₂O", "what_changes": "the molecule HY", "here": "CF₃COOH"}], "method": {"structures": "The slab was cut from the bulk crystal, with 3 trilayers, of which the lowest is held. Water was split on it, at places that were sought with the learned potential PET-MAD and ranked in r²SCAN+rVV10. Its back has the same ending, which is held too. The cell has r²SCAN+rVV10's own lattice constants. A terminal OH can lean over to bridge two Hf at almost no change of energy, so an adsorbate can move it. On the like face of ZrO₂ every OH is bridging. A learned potential (or in a few steps a rule) proposed the step's product, and r²SCAN+rVV10 in our DFT code relaxed it and the surface before the step. Lower forms may exist. The periodic cell is 11.87 by 12.09 Å at 114°, with about 10 Å of vacuum along z. For this record each method relaxed all but the 45 held atoms again, in that same cell, by our quasi-Newton optimiser on VASP's forces, to 0.015 eV/Å unless a doubt says otherwise.", "dft": "Plane-wave PAW DFT in VASP 6.6.1, with a cutoff of 520 eV, the Γ point alone, Gaussian smearing of 0.01 eV, a dipole correction, and no spin unless a note says so. A value is r²SCAN+rVV10's unless it names another method.", "vibrations": "Each method's force constants are from central differences of its forces, at ±0.03 Å, or ±0.015 Å for an H on C, N, O, F or another H. Only the atoms whose positions are listed move: the added and the reacting groups, some other groups whose bond to H the step stretches, shortens or turns, and some of the atoms that hold them. The others are held in place, and atoms that a translation of the slab relates share their constants.", "bands": "A band gathers nearby modes with one assignment, and gives their summed intensity and their mean wavenumber, weighted by the intensities of r²SCAN+rVV10's modes. Another method's modes, and those with every moving H replaced by D, are matched by overlap, and left out where that is poor. Modes under 300 cm⁻¹ aren't given, nor the slab's own, nor most that are dark because like groups move out of phase. A band's coupling is the kinetic energy that the held neighbours would have as free masses, as a share of its own. It's stated from 4%, where the band is less sure, and the band is left out from 8%, or from 30% for a ligand's own motion. Some that are given still lie among the slab's own phonons, and would mix with them.", "assignments": "Our code makes the assignments, by each bond's share of the potential energy and the bends' kinetic energies. Shares are rough for bends, and for bonds in a ring or a bridge, so a name with a share under half is unsure too. “On” lists a group's bonded neighbours, and a dash says nothing of a bond's order. Symmetric and antisymmetric compare a bridge's bonds to like atoms, and otherwise the like bonds of the atom that is named first. A skeletal bend changes the directions of the named atom's bonds to heavy atoms. Its share is scaled down above 1100 cm⁻¹, where such motion is mostly recoil. A group is called hydrogen-bonded if its H points towards a C, N, O or F within 2.2 Å, and weakly so within 2.6 Å. Those limits are 2.3 and 2.9 Å for a heavier chalcogen or halogen, and 1.8 and 2.05 Å for a hydride. A force constant is the Cartesian one between the bond's two atoms, along the bond, and not a valence one.", "intensities": "An intensity is the usual double-harmonic one, per mole of cells, for only the named directions of the field. The normal one is from the slope of the whole cell's dipole, so it includes the slab's screening, and is that for a field in the vacuum. That slope is found from the forces in fields of ±0.1 V/Å in PBEsol, and otherwise from the displacements. The in-plane one sums both directions, from PBEsol's Born charges by perturbation theory, with no dipole correction. These are rough on so few k-points, and what their sum misses zero by is taken off the slab's own heavy atoms.", "anharmonicity": "“With anharmonicity” is an estimate for stretches of H, which takes each bond as a Morse oscillator whose exponent is from DFT's forces at ±0.06 Å, with one exponent for all of a carbon's H. It's rough for hydrogen-bonded groups."}, "known_errors": ["Against 27 measured bands of groups on oxides and nitrides, mostly as powders or films, r²SCAN+rVV10's wavenumbers (with anharmonicity for stretches of H, and otherwise harmonic) are a median 1.5% off, or 27 cm⁻¹, with 11 too high. 25 are within 6%, and the worst is 9% off. Of 24 differences of 20 cm⁻¹ or more between like bands, 19 have the right sign, and their median error is 60%. 2 more measured bands couldn't be matched with a calculated one. 1 hadn't finished, and couldn't turn the verdict. That missed our marks, which were a median of 2.5%, nine in ten within 6%, four signs in five, and differences to 50%.", "Intensities weren't checked on surfaces. In 21 measured bands of 8 small gases, r²SCAN+rVV10's are a median 18% off, and lie between 0.7 and 1.6 times the measured ones, which are themselves unsure by 10 to 20%.", "The former's intensities of over 10 km/mol changed by a median of under 1% (at most 87%).", "The former's intensities of over 10 km/mol changed by a median 3% (at most 25%).", "Wavenumbers are unscaled, and are for this one structure at rest, with its periodic images moving in phase. Overtones, Fermi resonances, line widths, temperature, other conformers and sites, and coupling to groups that are held are all left out."], "before_the_step": {"moving_atoms": "HfH₂O₂", "modes_given": "7 of 15", "bands": [{"assignment": "O–H stretch of OH on Hf", "at": "O121", "modes": 1, "harmonic_per_cm": {"r²SCAN+rVV10": 3809, "rev-vdW-DF2": 3684, "PBEsol": 3704}, "with_anharmonicity_per_cm": 3623, "harmonic_with_D_per_cm": 2772, "bond_Å": {"r²SCAN+rVV10": 0.961, "rev-vdW-DF2": 0.972, "PBEsol": 0.972}, "force_constant_eV_per_Å2": 49.7}, {"assignment": "O–H stretch of hydrogen-bonded OH on two Hf", "at": "O115", "modes": 1, "harmonic_per_cm": {"r²SCAN+rVV10": 3112, "rev-vdW-DF2": 2949, "PBEsol": 2687}, "with_anharmonicity_per_cm": 2813, "harmonic_with_D_per_cm": 2270, "bond_Å": {"r²SCAN+rVV10": 0.997, "rev-vdW-DF2": 1.012, "PBEsol": 1.03}, "force_constant_eV_per_Å2": 34.0, "hydrogen_bond": "1.73 Å from H to O"}, {"assignment": "bend of OH on two Hf", "at": "O115", "modes": 1, "harmonic_per_cm": {"r²SCAN+rVV10": 1088, "rev-vdW-DF2": 1080, "PBEsol": 1147}, "harmonic_with_D_per_cm": 789, "normal_intensity_km_per_mol": {"r²SCAN+rVV10": 0.4, "rev-vdW-DF2": 0.2, "PBEsol": 0.0}}, {"assignment": "bend of OH on two Hf", "at": "O115", "modes": 1, "harmonic_per_cm": {"r²SCAN+rVV10": 943, "rev-vdW-DF2": 947, "PBEsol": 1022}, "harmonic_with_D_per_cm": 686}, {"assignment": "bend of OH on Hf", "at": "O121", "modes": 1, "harmonic_per_cm": {"r²SCAN+rVV10": 689, "rev-vdW-DF2": 679, "PBEsol": 685}, "normal_intensity_km_per_mol": {"r²SCAN+rVV10": 26, "rev-vdW-DF2": 23, "PBEsol": 18}, "in_plane_intensity_km_per_mol": {"PBEsol": 86}}, {"assignment": "Hf–O stretch of OH on Hf", "at": "O121", "share_percent": 75, "mixed_with": "torsion of OH on Hf (19%)", "modes": 1, "harmonic_per_cm": {"r²SCAN+rVV10": 536, "PBEsol": 508}, "normal_intensity_km_per_mol": {"r²SCAN+rVV10": 2.7, "PBEsol": 29}, "bond_Å": {"r²SCAN+rVV10": 2.037, "rev-vdW-DF2": 2.05, "PBEsol": 2.049}, "force_constant_eV_per_Å2": 12.6}, {"assignment": "torsion of OH on Hf", "at": "O121", "share_percent": 62, "mixed_with": "Hf–O stretch of OH on Hf (24%)", "modes": 1, "harmonic_per_cm": {"r²SCAN+rVV10": 533, "PBEsol": 537}, "normal_intensity_km_per_mol": {"r²SCAN+rVV10": 61, "PBEsol": 39}, "in_plane_intensity_km_per_mol": {"PBEsol": 45}}], "strongest_left_out_for_their_coupling": ["antisymmetric Hf–O stretch of OH on two Hf", "symmetric Hf–O stretch of OH on two Hf"], "agreement": "rev-vdW-DF2's wavenumbers lie a mean 2.1% below r²SCAN+rVV10's, and it agrees on the order of 1 of 1 pair of bands 20 to 200 cm⁻¹ apart. PBEsol's wavenumbers lie a mean 1.1% below r²SCAN+rVV10's, and it agrees on the order of 3 of 3 pairs of bands 20 to 200 cm⁻¹ apart.", "positions_Å": "Hf97 -3.62 9.28 13.55; O115 -5.19 6.40 14.84; H118 -4.68 7.15 15.24; O121 -3.91 8.69 15.47; H124 -3.13 8.65 16.02"}, "after_the_step": {"moving_atoms": "Hf₂C₂HO₃F₃", "modes_given": "15 of 33", "bands": [{"assignment": "O–H stretch of OH on two Hf", "at": "O115", "modes": 1, "harmonic_per_cm": {"r²SCAN+rVV10": 3796, "rev-vdW-DF2": 3672, "PBEsol": 3697}, "with_anharmonicity_per_cm": 3609, "harmonic_with_D_per_cm": 2764, "bond_Å": {"r²SCAN+rVV10": 0.962, "rev-vdW-DF2": 0.973, "PBEsol": 0.972}, "force_constant_eV_per_Å2": 49.4}, {"assignment": "antisymmetric C–O stretch of O on C and Hf", "at": "O127 O129", "modes": 1, "harmonic_per_cm": {"r²SCAN+rVV10": 1657, "rev-vdW-DF2": 1608, "PBEsol": 1633}, "harmonic_with_D_per_cm": 1657, "normal_intensity_km_per_mol": {"r²SCAN+rVV10": 0.1, "rev-vdW-DF2": 0.1, "PBEsol": 0.0}, "bond_Å": {"r²SCAN+rVV10": 1.248, "rev-vdW-DF2": 1.257, "PBEsol": 1.254}, "force_constant_eV_per_Å2": 49.3}, {"assignment": "symmetric C–O stretch of O on C and Hf", "at": "O127", "share_percent": 43, "mixed_with": "C–C stretch of C on C and two O (20%)", "modes": 1, "harmonic_per_cm": {"r²SCAN+rVV10": 1462, "rev-vdW-DF2": 1411, "PBEsol": 1429}, "harmonic_with_D_per_cm": 1462, "bond_Å": {"r²SCAN+rVV10": 1.259, "rev-vdW-DF2": 1.267, "PBEsol": 1.264}, "force_constant_eV_per_Å2": 45.4}, {"assignment": "antisymmetric C–F stretch of CF on C and two F", "at": "F133", "share_percent": 63, "modes": 1, "harmonic_per_cm": {"r²SCAN+rVV10": 1218, "rev-vdW-DF2": 1171, "PBEsol": 1192}, "harmonic_with_D_per_cm": 1218, "bond_Å": {"r²SCAN+rVV10": 1.33, "rev-vdW-DF2": 1.342, "PBEsol": 1.335}, "force_constant_eV_per_Å2": 26.5}, {"assignment": "C–F stretch of CF on C and two F", "at": "F132", "share_percent": 53, "modes": 1, "harmonic_per_cm": {"r²SCAN+rVV10": 1199, "rev-vdW-DF2": 1150, "PBEsol": 1174}, "harmonic_with_D_per_cm": 1199, "bond_Å": {"r²SCAN+rVV10": 1.337, "rev-vdW-DF2": 1.348, "PBEsol": 1.341}, "force_constant_eV_per_Å2": 25.5}, {"assignment": "antisymmetric C–F stretch of CF on C and two F", "at": "F131", "share_percent": 74, "modes": 1, "harmonic_per_cm": {"r²SCAN+rVV10": 1133, "rev-vdW-DF2": 1078, "PBEsol": 1111}, "harmonic_with_D_per_cm": 1132, "bond_Å": {"r²SCAN+rVV10": 1.348, "rev-vdW-DF2": 1.36, "PBEsol": 1.352}, "force_constant_eV_per_Å2": 23.6}, {"assignment": "symmetric C–F stretch of CF on C and two F", "at": "F131 F132 F133", "share_percent": 31, "mixed_with": "skeletal bend at C on C and two O (29%); C–C stretch of C on C and two O (17%)", "modes": 1, "harmonic_per_cm": {"r²SCAN+rVV10": 851, "rev-vdW-DF2": 823, "PBEsol": 833}, "harmonic_with_D_per_cm": 851, "bond_Å": {"r²SCAN+rVV10": 1.34, "rev-vdW-DF2": 1.352, "PBEsol": 1.345}, "force_constant_eV_per_Å2": 24.9}, {"assignment": "skeletal bend at C on C and two O", "at": "C128", "share_percent": 64, "mixed_with": "skeletal bend at C on C and three F (20%)", "modes": 1, "harmonic_per_cm": {"r²SCAN+rVV10": 800, "rev-vdW-DF2": 769, "PBEsol": 775}, "harmonic_with_D_per_cm": 798}, {"assignment": "bend of OH on two Hf", "at": "O115", "modes": 1, "harmonic_per_cm": {"r²SCAN+rVV10": 769, "rev-vdW-DF2": 749, "PBEsol": 751}, "harmonic_with_D_per_cm": 575}, {"assignment": "skeletal bend at C on C and three F", "at": "C130", "share_percent": 38, "mixed_with": "symmetric C–F stretch of CF on C and two F (29%); skeletal bend at C on C and two O (20%)", "modes": 1, "harmonic_per_cm": {"r²SCAN+rVV10": 720, "rev-vdW-DF2": 695, "PBEsol": 703}, "harmonic_with_D_per_cm": 720, "in_plane_intensity_km_per_mol": {"PBEsol": 0.5}}, {"assignment": "skeletal bend at C on C and three F", "at": "C130", "share_percent": 41, "mixed_with": "antisymmetric C–F stretch of CF on C and two F (28%); skeletal bend at C on C and two O (21%)", "modes": 1, "harmonic_per_cm": {"r²SCAN+rVV10": 618, "rev-vdW-DF2": 594, "PBEsol": 598}, "harmonic_with_D_per_cm": 619, "normal_intensity_km_per_mol": {"r²SCAN+rVV10": 0.5, "rev-vdW-DF2": 0.5, "PBEsol": 0.5}}, {"assignment": "skeletal bend at C on C and three F", "at": "C130", "share_percent": 44, "mixed_with": "skeletal bend at C on C and two O (18%)", "modes": 3, "harmonic_per_cm": {"r²SCAN+rVV10": 490, "rev-vdW-DF2": 471, "PBEsol": 473}, "range_per_cm": [476, 516], "by_field_per_cm": {"normal": 485, "in_plane": 493}, "harmonic_with_D_per_cm": 490}, {"assignment": "skeletal bend at C on C and three F", "at": "C130", "share_percent": 40, "mixed_with": "skeletal bend at Hf on seven O (27%); skeletal bend at C on C and two O (20%)", "modes": 1, "harmonic_per_cm": {"r²SCAN+rVV10": 330, "rev-vdW-DF2": 318, "PBEsol": 317}, "harmonic_with_D_per_cm": 330, "normal_intensity_km_per_mol": {"r²SCAN+rVV10": 0.0, "rev-vdW-DF2": 0.0, "PBEsol": 0.0}, "in_plane_intensity_km_per_mol": {"PBEsol": 0.9}}], "strongest_left_out_for_their_coupling": ["antisymmetric Hf–O stretch of OH on two Hf", "bend of OH on two Hf", "symmetric Hf–O stretch of OH on two Hf"], "agreement": "rev-vdW-DF2's wavenumbers lie a mean 3.6% below r²SCAN+rVV10's, and it agrees on the order of 14 of 14 pairs of bands 20 to 200 cm⁻¹ apart. PBEsol's wavenumbers lie a mean 2.5% below r²SCAN+rVV10's, and it agrees on the order of 14 of 14 pairs of bands 20 to 200 cm⁻¹ apart."}, "difference_spectrum": {"about": "r²SCAN+rVV10's harmonic spectrum of the moving groups alone, after the step less before, for a field along the normal, with Gaussian lines 20 cm⁻¹ wide at half height. These are its largest peaks above 1010 cm⁻¹ that come from the bands given, each as the km/mol of one line of the same height. A band that only shifts makes a loss beside a gain, though one of the two can be too low or too weak to be listed. Gases aren't included. Nor are any groups that were held, whose intensities can change by as much or more, as an adsorbate screens or turns them.", "peaks": [{"per_cm": 3813, "mostly": "O–H stretch of OH on Hf"}, {"per_cm": 3794, "mostly": "O–H stretch of OH on two Hf"}, {"per_cm": 3112, "mostly": "O–H stretch of hydrogen-bonded OH on two Hf"}, {"per_cm": 1462, "mostly": "symmetric C–O stretch of O on C and Hf"}, {"per_cm": 1216, "mostly": "antisymmetric C–F stretch of CF on C and two F"}, {"per_cm": 1202, "mostly": "C–F stretch of CF on C and two F"}, {"per_cm": 1133, "mostly": "antisymmetric C–F stretch of CF on C and two F"}], "held_groups": "By PBEsol's forces in fields of ±0.1 V/Å, and with each bond as a local mode, the held bonds' stretches' summed normal intensity goes from 104 to 92 km/mol for 4 O–H."}, "run_times": ["r²SCAN+rVV10 relaxation in VASP, after a rough warm-up in PBEsol, 3 runs (126 to 131 atoms): 1,582 to 7,788 s each on 32 vCPUs (AMD EPYC).", "r²SCAN+rVV10 force constants and dipole derivatives by finite differences in VASP, after a rough warm-up in PBEsol, 6 runs (126 to 131 atoms): 2,811 to 10,223 s each on 32 vCPUs (AMD EPYC).", "rev-vdW-DF2 relaxation in VASP, after a rough warm-up in PBEsol, 3 runs (126 to 131 atoms): 1,130 to 11,230 s each on 16 vCPUs (AMD EPYC).", "rev-vdW-DF2 force constants and dipole derivatives by finite differences in VASP, after a rough warm-up in PBEsol, 5 runs (126 to 131 atoms): 2,540 to 13,031 s each on 16 vCPUs (AMD EPYC, Intel Xeon).", "PBEsol relaxation in VASP, after a rough warm-up in PBEsol, 3 runs (126 to 131 atoms): 1,282 to 9,622 s each on 16 vCPUs (AMD EPYC).", "PBEsol force constants and dipole derivatives by finite differences in VASP, after a rough warm-up in PBEsol, 5 runs (126 to 131 atoms): 1,707 to 8,625 s each on 16 vCPUs (AMD EPYC).", "PBEsol Born charges by perturbation theory in VASP, after a rough warm-up in PBEsol, 2 runs (126 to 131 atoms): 5,088 to 14,161 s each on 16 vCPUs (AMD EPYC, Intel Xeon).", "PBEsol forces in two fields along the normal in VASP, after a rough warm-up in PBEsol, 2 runs (126 to 131 atoms): 695 to 1,013 s each on 16 vCPUs (AMD EPYC)."]}